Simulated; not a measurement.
{"formula": "LaTa2Ir2", "space_group": "I4/mmm", "property": "plasma frequency and Fermi velocity", "method": {"name": "r²SCAN", "program": "The DFT code and BoltzTraP2 26.3.1", "known_error": "In our tests on 28 metals, its plasma frequencies missed the measured ones by 13% in the median and were mostly too high, most of all in the magnets Fe and FeSn, at 1.7 and 2.6 times the measured."}, "notes": ["BoltzTraP2 interpolated the bands from 180 irreducible k-points. The sums over the Fermi surface are at 300 K, without spin–orbit coupling. The plasma frequency is Drude's, unscreened. All electrons are taken to have one mean free path λ, which isn't calculated. Correlations that make electrons heavier are left out."], "values": {"plasma_frequency_eV": 4.53, "rms_fermi_velocity_1e5_m_per_s": 5.09, "resistivity_times_mean_free_path_1e-16_ohm_m2": 13.0, "lowest_plasma_frequency_eV": 3.56, "highest_plasma_frequency_eV": 4.94, "resistivity_times_mean_free_path_along_best_axis_1e-16_ohm_m2": 10.9, "resistivity_times_mean_free_path_along_worst_axis_1e-16_ohm_m2": 21.2}, "structure": {"cell": {"a": 4.458, "c": 10.697}, "sites": [["La", "2a", 0, 0, 0], ["Ta", "4d", 0, 0.5, 0.25], ["Ir", "4e", 0, 0, 0.3718]], "relaxed_in": "r²SCAN", "starting_structure": "a calculated one from the Open Quantum Materials Database"}, "ground_state": {"method": "r²SCAN", "program": "dft", "energy_above_hull_meV_per_atom": 0, "magnetic_order": "none"}, "notes_on_the_results": {"notes": ["The plasma frequency is 4.94 eV in the ab plane and 3.56 along c, with a root mean square of 4.53. On their own k-mesh, these sums have 0.64 states per eV and atom at the Fermi level.", "The resistivity times λ is 10.9 × 10⁻¹⁶ Ω m² in the ab plane and 21.2 along c, with a harmonic mean of 13.0."]}, "run_times": {"this_property": ["r²SCAN single point with band energies, 3 runs (5 atoms, 400 k-points): from 11 s (bands at 89 k-points) to 21 s (bands at 320 k-points) on 4 vCPUs (AMD EPYC), summing to 50 s.", "BoltzTraP2, band interpolation and Boltzmann transport, 2 runs (5 atoms, 3 bands): 6 s (89 irreducible k-points) and 6 s (180 irreducible k-points) on 4 vCPUs (AMD EPYC).", "Together these used 4.1 vCPU-minutes."]}}